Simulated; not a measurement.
{"material": "amorphous SiO₂/largely crystalline HfO₂ with an oxide layer of 75% Ga and 25% La", "family": "dipole layers between amorphous silica and largely crystalline hafnia", "design": {"dopant": "Ga", "codopant": "La", "share": 25}, "added_cations_1e14_per_cm2": {"Ga": 5.44, "La": 1.81}, "method": "Learned potentials made this structure. NEP89 quenched the two films, and PET-MAD relaxed them, and then, with every mass set to 25 u, melted the middle of the stack at 5000 K, held it at 3200 K for 4.5 ps, cooled it to 1400 K in 9 ps and then to 100 K, and relaxed it. r²SCAN at 500 eV (PAW, Γ point, dipole correction) then relaxed it for up to 12 steps, towards 0.12 eV/Å. Atoms tagged 0 stayed where the potentials put them, and those tagged 2 moved as one body. The undoped stacks' and crystalline oxides' values were calculated beforehand in the DFT code, with the same PAW files. A threshold shift is the vacuum step of a blank, which is the same stack with a layer of HfO₂, less this stack's.", "check_against_measurements": "This method missed its check: for six elements, differences between mean shifts were 0.32 V off, where 0.25 was allowed and predicting no change gives 0.44. That supports a large change's direction, and not its size. The other quantities are unchecked. No measured shift was compared for Ga.", "limits": "There is no silicon channel, gate metal or fixed charge, and the layer was put at the interface by hand. The potentials have no explicit long-range electrostatics. PET-MAD's energies favour large dipoles more than r²SCAN's do, so it probably exaggerates differences between layers. The slab's free faces can set its gap. The melt's height is fixed by an assumed volume for each oxide, which the added thickness mostly repeats.", "note": "This is one small glass. Its step scatters from glass to glass by 0.6 to 1.2 V, depending on the layer, so only the mean of many is a prediction. A state's shares are as the DFT code divides it among the atoms, and another division would give other shares.", "zero_of_the_shifts": "The blank only adds HfO₂ to HfO₂, which should shift nothing, yet its vacuum step lies 0.26 ± 0.05 V from that of the stack with no layer, for an unknown cause. So the zero of these shifts is unsure by about that much, and those from the blank were mostly more negative than the measured ones. This layer's mean shift is negative from the blank and positive from the stack with no layer, so the calculation doesn't show which way it moves a threshold.", "threshold_shift_of_all_cells_V": {"mean": -0.151, "standard_error": 0.07, "cells": 128, "mean_from_the_stack_with_no_layer": 0.114}, "r2SCAN": {"vacuum_step_hafnia_less_silica_eV": -1.981, "slab_gap_eV": 4.056, "highest_filled_state_shares": {"O": 0.93, "Si": 0.0, "Hf": 0.0, "Ga": 0.06, "La": 0.0}, "lowest_empty_state_shares": {"O": 0.4, "Si": 0.0, "Hf": 0.6, "Ga": 0.0, "La": 0.0}, "threshold_shift_V": 0.431, "largest_force_left_eV_per_angstrom": 0.096, "dopants": {"Ga": {"effective_coordination_number": 3.88, "oxygen_bond_angstrom": 1.846, "share_of_its_oxygens_on_Si": 0.56, "share_of_its_oxygens_on_Hf": 0.22}, "La": {"effective_coordination_number": 6.52, "oxygen_bond_angstrom": 2.553, "share_of_its_oxygens_on_Si": 0.57, "share_of_its_oxygens_on_Hf": 0.36}}, "Si_O_Si_bridges": 42, "oxygens_on_one_Si": 12, "O_O_bonds": 0}, "structure_from_the_learned_potentials": {"cell_angstrom": [10.5, 10.5, 29.0], "elements": "O O Si O O O O O O O Si O O O Si Si O O Si Si O O Si Si O O Si O Si Si O Si Si Si Si Si O Si Si O Si O Si O O O O O Si O O O O O O Si O O O O O O O Si O O Si O O O O O Hf O O Hf O O O O O Hf Hf Hf O Hf O O O O Hf O O O Hf O O Hf Hf O O O O O O O Hf O O O Hf Hf Hf O O O O O O O O Hf O O O Hf Hf Hf O Hf O Hf O O Hf O O O O Hf Hf Hf O O Ga Ga O O Ga Ga La O La O O O Ga O O O O O O Ga", "tags": "01011101001011010000100101111100011100000000010100001111011111011111100021121221221111222221221111221121121221112112212122112112122221121122122111111111111111111111", "positions_angstrom": [[8.918, 8.432, 8.437], [0.767, 8.829, 12.953], [9.775, 1.052, 7.203], [7.815, 10.068, 10.084], [8.731, 6.419, 12.968], [5.611, 0.387, 11.138], [4.837, 8.443, 8.035], [9.846, 4.368, 14.077], [6.283, 1.078, 8.651], [0.777, 1.049, 6.616], [7.451, 7.38, 12.426], [5.702, 6.305, 5.607], [0.93, 0.236, 10.971], [5.013, 6.522, 10.031], [7.134, 6.383, 6.479], [10.499, 9.733, 11.849], [3.78, 4.45, 5.352], [2.109, 9.531, 5.491], [1.842, 8.138, 6.332], [5.511, 2.351, 8.005], [7.654, 7.599, 10.816], [2.535, 3.349, 7.305], [4.111, 5.93, 6.002], [8.764, 3.257, 10.426], [6.579, 3.515, 7.782], [9.401, 0.198, 12.505], [0.511, 1.407, 9.956], [3.142, 6.034, 11.687], [3.375, 6.522, 15.438], [8.563, 8.659, 9.981], [4.159, 5.885, 7.626], [8.142, 3.76, 7.504], [2.794, 3.078, 8.875], [2.81, 2.176, 12.929], [2.043, 4.849, 11.43], [9.618, 5.077, 12.606], [8.94, 2.442, 6.904], [2.239, 0.499, 6.189], [9.228, 8.556, 6.846], [8.087, 7.658, 6.077], [5.133, 6.892, 8.47], [8.111, 5.044, 6.479], [3.501, 2.99, 6.041], [4.367, 2.756, 9.074], [4.866, 2.257, 6.531], [10.262, 2.654, 10.661], [2.849, 6.98, 5.684], [5.142, 4.494, 12.047], [3.508, 9.333, 8.364], [3.264, 0.193, 7.47], [6.653, 6.576, 8.021], [2.259, 8.384, 7.901], [9.951, 8.66, 10.779], [0.534, 5.403, 11.83], [3.959, 2.605, 14.018], [4.041, 0.005, 11.305], [0.204, 7.961, 6.389], [2.3, 4.277, 9.908], [7.605, 2.144, 10.587], [5.89, 6.857, 12.496], [3.742, 9.584, 12.568], [3.311, 1.438, 11.604], [8.663, 4.085, 9.015], [6.818, 0.8, 10.158], [3.557, 9.789, 9.911], [8.598, 4.286, 11.644], [4.802, 6.002, 11.559], [1.873, 1.825, 9.244], [2.188, 3.633, 12.511], [9.102, 10.183, 6.594], [2.8, 1.732, 5.258], [9.939, 0.973, 8.823], [10.339, 8.04, 23.315], [4.89, 8.04, 19.428], [3.144, 7.31, 14.095], [6.838, 2.792, 23.317], [10.407, 5.085, 18.068], [1.592, 4.085, 23.689], [3.339, 1.317, 21.928], [4.377, 7.193, 16.511], [10.337, 9.291, 21.731], [3.339, 2.79, 23.315], [5.352, 1.194, 18.315], [10.309, 9.086, 19.5], [9.436, 10.177, 15.261], [8.565, 6.34, 18.168], [8.589, 1.646, 23.742], [3.339, 6.568, 21.93], [6.84, 6.567, 21.929], [8.587, 9.335, 23.689], [8.589, 5.454, 22.216], [8.611, 10.355, 20.019], [10.34, 6.569, 21.926], [1.588, 1.644, 23.74], [1.479, 1.368, 18.399], [4.889, 2.772, 19.502], [2.609, 3.054, 17.762], [10.467, 3.917, 19.704], [3.339, 8.041, 23.316], [5.088, 1.644, 23.741], [1.515, 10.456, 20.078], [5.359, 1.941, 16.554], [10.338, 1.318, 21.929], [7.271, 2.212, 18.822], [1.646, 2.709, 19.992], [5.089, 6.894, 23.741], [5.211, 6.511, 18.184], [6.838, 9.29, 21.733], [10.338, 4.042, 21.735], [6.963, 10.376, 17.938], [6.983, 9.064, 19.534], [8.665, 1.158, 17.734], [6.84, 8.04, 23.316], [5.224, 10.438, 20.087], [8.358, 2.54, 16.199], [5.084, 4.085, 23.69], [8.585, 4.087, 23.691], [1.796, 8.07, 19.237], [6.839, 1.318, 21.929], [5.093, 5.254, 20.074], [8.591, 6.894, 23.742], [5.089, 0.204, 22.216], [8.708, 7.801, 19.756], [10.227, 7.642, 17.691], [3.338, 4.041, 21.731], [3.25, 3.977, 19.533], [6.671, 3.914, 19.64], [1.587, 0.205, 22.214], [6.97, 7.631, 18.013], [5.088, 5.455, 22.217], [5.088, 9.335, 23.69], [8.587, 0.206, 22.216], [6.838, 4.04, 21.733], [1.642, 9.348, 15.304], [3.357, 9.363, 19.652], [1.587, 9.335, 23.687], [6.805, 0.88, 14.076], [8.568, 4.932, 19.966], [3.339, 9.289, 21.732], [10.339, 2.791, 23.317], [1.445, 6.41, 18.134], [1.588, 5.455, 22.217], [1.587, 6.894, 23.741], [6.757, 5.098, 18.033], [0.697, 0.401, 15.113], [8.187, 10.334, 13.795], [1.839, 6.221, 16.106], [7.74, 8.56, 13.495], [6.647, 2.11, 15.318], [5.047, 4.132, 13.818], [10.079, 7.833, 15.129], [3.33, 5.572, 18.25], [2.051, 3.497, 15.567], [9.991, 2.302, 18.707], [10.334, 10.401, 18.012], [3.922, 5.02, 15.047], [2.498, 8.925, 13.68], [8.667, 5.953, 16.131], [3.37, 0.332, 18.254], [1.538, 5.304, 20.047], [6.69, 3.883, 14.65], [0.909, 1.658, 16.426], [1.66, 1.486, 13.861], [8.42, 4.31, 15.323]]}, "structure_after_r2SCAN": {"cell_angstrom": [10.5, 10.5, 29.0], "elements": "O O Si O O O O O O O Si O O O Si Si O O Si Si O O Si Si O O Si O Si Si O Si Si Si Si Si O Si Si O Si O Si O O O O O Si O O O O O O Si O O O O O O O Si O O Si O O O O O Hf O O Hf O O O O O Hf Hf Hf O Hf O O O O Hf O O O Hf O O Hf Hf O O O O O O O Hf O O O Hf Hf Hf O O O O O O O O Hf O O O Hf Hf Hf O Hf O Hf O O Hf O O O O Hf Hf Hf O O Ga Ga O O Ga Ga La O La O O O Ga O O O O O O Ga", "tags": "01011101001011010000100101111100011100000000010100001111011111011111100021121221221111222221221111221121121221112112212122112112122221121122122111111111111111111111", "positions_angstrom": [[8.918, 8.432, 8.437], [0.814, 8.844, 12.906], [9.775, 1.052, 7.203], [7.864, 10.104, 10.084], [8.807, 6.452, 12.918], [5.645, 0.388, 11.118], [4.837, 8.443, 8.035], [9.973, 4.418, 13.996], [6.283, 1.078, 8.651], [0.777, 1.049, 6.616], [7.497, 7.396, 12.418], [5.702, 6.305, 5.607], [0.971, 0.249, 10.944], [5.04, 6.593, 10.036], [7.134, 6.383, 6.479], [10.54, 9.745, 11.805], [3.78, 4.45, 5.352], [2.109, 9.531, 5.491], [1.842, 8.138, 6.332], [5.511, 2.351, 8.005], [7.671, 7.641, 10.816], [2.535, 3.349, 7.305], [4.111, 5.93, 6.002], [8.774, 3.269, 10.423], [6.579, 3.515, 7.782], [9.452, 0.208, 12.477], [0.512, 1.418, 9.944], [3.193, 6.05, 11.667], [3.49, 6.59, 15.241], [8.585, 8.686, 9.972], [4.159, 5.885, 7.626], [8.142, 3.76, 7.504], [2.794, 3.078, 8.875], [2.87, 2.209, 12.83], [2.089, 4.887, 11.381], [9.69, 5.115, 12.533], [8.94, 2.442, 6.904], [2.239, 0.499, 6.189], [9.228, 8.556, 6.846], [8.087, 7.658, 6.077], [5.133, 6.892, 8.47], [8.111, 5.044, 6.479], [3.501, 2.99, 6.041], [4.367, 2.756, 9.074], [4.866, 2.257, 6.531], [10.268, 2.659, 10.665], [2.849, 6.98, 5.684], [5.213, 4.506, 11.921], [3.508, 9.333, 8.364], [3.264, 0.193, 7.47], [6.653, 6.576, 8.021], [2.259, 8.384, 7.901], [9.984, 8.668, 10.75], [0.58, 5.455, 11.741], [4.029, 2.636, 13.9], [4.067, 0.063, 11.256], [0.204, 7.961, 6.389], [2.32, 4.303, 9.873], [7.61, 2.168, 10.597], [5.945, 6.857, 12.507], [3.766, 9.74, 12.576], [3.357, 1.521, 11.478], [8.663, 4.085, 9.015], [6.844, 0.818, 10.146], [3.561, 9.788, 9.909], [8.628, 4.32, 11.629], [4.85, 6.03, 11.537], [1.862, 1.839, 9.226], [2.22, 3.678, 12.474], [9.102, 10.183, 6.594], [2.8, 1.732, 5.258], [9.939, 0.973, 8.823], [10.462, 8.115, 23.057], [5.002, 8.119, 19.167], [3.249, 7.414, 13.928], [6.961, 2.867, 23.059], [10.544, 5.12, 17.803], [1.714, 4.16, 23.431], [3.461, 1.392, 21.67], [4.497, 7.277, 16.299], [10.46, 9.366, 21.473], [3.461, 2.866, 23.057], [5.464, 1.274, 18.07], [10.443, 9.134, 19.259], [9.437, 10.291, 15.223], [8.674, 6.397, 17.987], [8.712, 1.721, 23.484], [3.461, 6.642, 21.672], [6.962, 6.642, 21.671], [8.71, 9.41, 23.431], [8.712, 5.529, 21.959], [8.728, 10.438, 19.736], [10.462, 6.644, 21.668], [1.71, 1.719, 23.482], [1.6, 1.446, 18.182], [5.007, 2.846, 19.271], [2.725, 3.117, 17.535], [10.583, 3.973, 19.449], [3.462, 8.116, 23.058], [5.211, 1.72, 23.483], [1.643, 10.53, 19.839], [5.447, 2.109, 16.366], [10.461, 1.393, 21.671], [7.383, 2.258, 18.601], [1.768, 2.786, 19.765], [5.212, 6.97, 23.483], [5.334, 6.571, 17.947], [6.96, 9.365, 21.475], [10.46, 4.117, 21.477], [7.06, 10.434, 17.674], [7.088, 9.14, 19.279], [8.797, 1.172, 17.525], [6.963, 8.114, 23.058], [5.339, 10.511, 19.841], [8.453, 2.601, 16.024], [5.207, 4.16, 23.432], [8.708, 4.162, 23.433], [1.929, 8.144, 18.994], [6.962, 1.392, 21.672], [5.223, 5.332, 19.824], [8.714, 6.969, 23.484], [5.211, 0.279, 21.958], [8.812, 7.878, 19.551], [10.336, 7.69, 17.518], [3.461, 4.116, 21.473], [3.373, 4.046, 19.281], [6.787, 3.961, 19.386], [1.71, 0.28, 21.956], [7.093, 7.688, 17.795], [5.211, 5.53, 21.959], [5.211, 9.41, 23.432], [8.71, 0.281, 21.958], [6.961, 4.115, 21.475], [1.665, 9.433, 15.245], [3.479, 9.44, 19.396], [1.709, 9.41, 23.429], [6.81, 0.9, 13.954], [8.693, 5.008, 19.721], [3.462, 9.364, 21.474], [10.462, 2.866, 23.059], [1.566, 6.472, 17.914], [1.71, 5.53, 21.959], [1.71, 6.969, 23.484], [6.877, 5.147, 17.79], [0.718, 0.475, 15.004], [8.208, 10.371, 13.739], [1.954, 6.29, 15.9], [7.825, 8.567, 13.494], [6.75, 2.185, 15.146], [5.128, 4.144, 13.689], [10.078, 7.901, 14.969], [3.452, 5.641, 18.016], [2.056, 3.621, 15.354], [10.094, 2.331, 18.533], [10.487, 10.439, 17.785], [4.013, 5.084, 14.866], [2.54, 9.022, 13.646], [8.752, 6.03, 15.953], [3.486, 0.406, 18.006], [1.649, 5.38, 19.8], [6.805, 3.946, 14.463], [0.917, 1.789, 16.255], [1.717, 1.504, 13.738], [8.504, 4.367, 15.195]]}, "run_times": ["melt and quench of 2 cells with the learned potential PET-MAD, 64 runs (164 atoms): 2,254 to 5,695 s each on 4 vCPUs (AMD EPYC, Intel Xeon).", "r²SCAN relaxation, 128 runs (164 atoms): 129 to 1,368 s each on 16 vCPUs (AMD EPYC, Intel Xeon).", "HSE06 single point, 4 runs (164 atoms): 398 to 776 s each on 16 vCPUs (AMD EPYC)."]}